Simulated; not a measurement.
{"formula": "MgZnSeS", "space_group": "P3m1", "property": "point defect", "of": {"defect": "F on Se's site"}, "method": {"name": "HSE06 supercell at one k-point, with the atoms held where r²SCAN left them after a search in PBEsol, and corrected for its size", "program": "VASP 6.6.1, with our DFT code for the band gap and the permittivities, and pydefect 0.10.1 for the correction"}, "notes": ["Charges from +1 to −1 were calculated, in a supercell of 48 atoms whose images lie 10.4 Å apart. There, at one mean-value k-point, away from Γ, VASP relaxed twelve defect structures with PBEsol, and then, with r²SCAN, the best at each charge that the defect held. A relaxation stops, often at its first step in the second functional, once it is predicted to gain under 4 meV more in the first or 8 meV in the second, and that gain is counted. One that runs out of steps may have up to 50 meV left. The size correction (after Kumagai and Oba) uses a static permittivity of 7.8 to 8.2 by axis.", "Only the nearest neighbours are listed, so longer bonds may be left out.", "The remaining notes are on the crystal's structure and ground state.", "The gap in r²SCAN is typically 20 to 30% too narrow, by our tests."], "caution": "Some of these results are doubtful; see the notes after them.", "structure": {"cell": {"a": 3.995, "c": 6.586}, "sites": [["Mg", "1a", 0, 0, 0], ["Zn", "1b", "1/3", "2/3", 0.4793], ["Se", "1b", "1/3", "2/3", 0.8512], ["S", "1a", 0, 0, 0.3727]], "relaxed_in": "r²SCAN", "starting_structure": "a calculated one from the Open Quantum Materials Database"}, "values": {"host_band_gap_eV": 2.86, "stable_charges": [1, 0], "further_charges_may_be_stable": true, "transition_levels": [{"charges": "+1/0", "above_valence_band_eV": 2.81, "below_conduction_band_eV": 0.04, "kind": "shallow donor"}]}, "ground_state": {"method": "r²SCAN", "program": "our DFT code", "energy_above_hull_meV_per_atom": 86, "magnetic_order": "none"}, "notes_on_the_results": {"notes": ["VASP then ran HSE06 on four of the defect's structures and on the perfect cell, with the atoms held. Those are the states that were stable in r²SCAN or might become so, and the hybrid hasn't tested any other charge. The valence-band top is the perfect cell's highest level, moved by r²SCAN's step from its k-point to the true top, and the gap of 2.9 eV is HSE06's by our DFT code.", "As the Fermi level rises through the gap, the defect's charge goes from +1 to 0. (+1/0) is shallow: no deeper state of its electron was found, and a hydrogen-like model with a calculated band mass of 0.21 free-electron masses binds it by roughly 0.044 eV. No negative state was found to be stable in the gap (but no starting structure put a second electron into the first one's distortion).", "Counting from the valence-band top, the study from r²SCAN's energies, in the same gap, has (+1/0) at 2.57 eV. That study's energy at a charge of 0 isn't plain r²SCAN's, whose self-interaction tends to spread a carrier. The trapped electron's energy is taken from its orbital, as calculated in the same structure without that carrier. Not all of that study's levels are settled.", "At a charge of +1, it has 3 Mg at 2.05 Å, where Se had 1 Zn at 2.45 Å and 3 Mg at 2.51 Å (of which 1 Zn is now 4.03 Å away), and lies 0.8 Å off the site, and one Zn atom has moved 0.8 Å away from the defect's site.", "A shallow level's depth isn't the hybrid's own, since the model takes its mass and permittivity from the study in r²SCAN. HSE06 often makes so wide a gap too narrow, by a few tenths of an eV or, in the widest, by over 2 eV, so levels may lie further from one edge or both than is given, and one just inside the true gap may be missed."], "on_the_method": {"known_error": "Twenty donors' levels were 0.13 eV from measured ones on average, but the eight deeper than 0.1 eV were 0.3 off and the worst 1.2."}}, "run_times": {"this_property": ["Our DFT code, r²SCAN single point (4 atoms, 144 k-points): 6 s on 4 vCPUs (AMD EPYC).", "Our DFT code, HSE06 single point (4 atoms, 144 k-points): 11 s on 16 vCPUs (AMD EPYC).", "Our DFT code, r²SCAN single point with band energies (4 atoms, 243 k-points, bands at 4 k-points): 6 s on 4 vCPUs (AMD EPYC).", "Our DFT code, r²SCAN DFPT Γ-point phonons, permittivity and Born charges with their ground state (4 atoms, 196 k-points, further k-points of its own for the field's response): 20 s on 4 vCPUs (AMD EPYC).", "pydefect, finite-size charge corrections, 16 runs: 2 to 3 s each on 4 vCPUs, summing to 39 s.", "Its runs, timed or not, include those on the perfect crystal, and the semilocal search for the defect's structures."]}}